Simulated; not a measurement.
{"formula": "NaNbOCl4", "space_group": "C2", "property": "orbital make-up of the electronic states", "method": {"name": "r²SCAN+rVV10, with Löwdin's projections of the states", "program": "our DFT code", "known_error": "In our tests on 61 crystals, our DFT code and VASP agreed within 0.05 eV on a centre and 1 point on a share nine times in ten, but another choice of orbitals often changes a share by 10 to 60% of itself, and typically moves a centre by 0.1 eV, or by 0.3 for an early metal's d and 0.7 for a metal's p."}, "notes": ["Our DFT code projects the states on free atoms' orbitals, made orthogonal by Löwdin's method, and our own script averages over energy, so counts and shares are approximate.", "A shell's centre is the mean energy of the middle 80% of its filled states, over all its element's atoms, and its marks are the means around their 10% and 90% points. Its count includes its share of the bonds, so a formally empty shell has one too.", "What a shell has below the lowest energy that is counted, as in the 2s bands of N, O and F, is left out, so its count can be short.", "Energies are from the valence-band top, and states are counted down to −12 eV. A shell may have gaps between its marks, so its centre is a mean and needn't be a level. Weight in a distant band can pull a mark far out, and the centre too.", "The shares of the highest filled and the lowest empty state are means over any states that are degenerate with them. Those within 0.3 eV can differ, since a flatter band nearby can outweigh that state.", "The rest of the states lies in shells that aren't named, such as most elements' outer s, or in no orbital, as between the atoms. Most metals' empty p shells aren't projected on, so their neighbours' counts and shares take in part of that weight.", "The remaining notes are on the crystal's structure and ground state.", "The gap of a halide in r²SCAN+rVV10 is typically 25 to 35% too narrow, by our tests."], "structure": {"cell": {"a": 12.46, "b": 3.919, "c": 6.828, "beta": 108.29}, "sites": [["Na", "2a", 0, 0, 0], ["Nb", "2b", 0, 0.547, 0.5], ["O", "2b", 0, 0.9985, 0.5], ["Cl", "4c", 0.1295, 0.4908, 0.3038], ["Cl", "4c", 0.1494, 0.4821, 0.815]], "relaxed_in": "r²SCAN+rVV10", "starting_structure": "a calculated one, made by putting other elements into a structure from the Materials Project or the Crystallography Open Database and relaxing it with the learned potential PET-OMat"}, "values": {"filled_shells": {"Nb 4d": {"electrons_per_atom": 2.8, "centre_eV": -3.05, "lower_mark_eV": -4.4, "upper_mark_eV": -1.6}, "O 2p": {"electrons_per_atom": 4.7, "centre_eV": -2.73, "lower_mark_eV": -4.6, "upper_mark_eV": -0.6}, "Cl 3p": {"electrons_per_atom": 5.4, "centre_eV": -1.36, "lower_mark_eV": -3.1, "upper_mark_eV": -0.3}}, "shares_within_0.3_eV_of_the_valence_band_top_percent": {"Cl 3p": 96, "O 2p": 3, "the rest": 1}, "shares_within_0.3_eV_of_the_conduction_band_bottom_percent": {"Nb 4d": 72, "Cl 3p": 23, "the rest": 6}, "shares_of_the_highest_filled_state_percent": {"Cl 3p": 99, "Nb 4d": 1}, "shares_of_the_lowest_empty_state_percent": {"Nb 4d": 73, "Cl 3p": 16, "the rest": 11}}, "ground_state": {"method": "r²SCAN+rVV10", "program": "our DFT code", "energy_above_hull_meV_per_atom": 18, "magnetic_order": "none"}, "run_times": {"this_property": ["Our DFT code, r²SCAN+rVV10 single point with density of states (7 atoms, 196 k-points, 2,025-point k-mesh for the density of states): 45 s on 16 vCPUs (Intel Xeon)."]}}